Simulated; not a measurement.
{"formula": "K2AgRhF6", "space_group": "Fm-3m", "property": "spin–orbit splittings at the band edges", "method": {"name": "r²SCAN with spin–orbit coupling", "program": "dft", "known_error": "In our tests on 11 semiconductors with no atom heavier than tellurium, r²SCAN's split-off energies were typically 5% under the measured ones (in Carrier and Wei, arXiv:cond-mat/0403409), while its gaps are usually too narrow, and its spin splittings have had only one test against measurement (Sakano et al., arXiv:1205.3005)."}, "notes": ["The bands, and so the gap, were made self-consistent with spin–orbit coupling, with no atom moved.", "The crystal has an inversion, which with time reversal keeps every level twofold, so no band's spins are split.", "The remaining notes are on the crystal's structure and ground state.", "r²SCAN puts Cu's and Ag's filled d levels too high, so such a compound's gap is typically 1 to 2 eV too narrow, and can close."], "structure": {"cell": {"a": 8.597}, "sites": [["K", "8c", 0.25, 0.25, 0.25], ["Ag", "4a", 0, 0, 0], ["Rh", "4b", 0.5, 0.5, 0.5], ["F", "24e", 0.2689, 0, 0]], "relaxed_in": "r²SCAN", "starting_structure": "a calculated one from the Materials Project"}, "values": {"r²SCAN_gap_without_the_coupling_eV": 2.05, "r²SCAN_gap_with_the_coupling_eV": 1.9, "valence_top_at": "Γ", "conduction_bottom_at": "X", "valence_split_off_energy_eV": 0.25, "valence_spin_splitting_meV": 0, "valence_spin_splitting_coefficient_α_eV_Å": 0, "conduction_spin_splitting_meV": 0, "conduction_spin_splitting_coefficient_α_eV_Å": 0}, "ground_state": {"method": "r²SCAN", "program": "dft", "energy_above_hull_meV_per_atom": 16, "magnetic_order": "none"}, "notes_on_the_results": {"notes": ["Without the coupling, the valence edge at Γ is a threefold level. With it, the edge there is twofold, counting spins, and a fourfold level lies 252 meV lower, which is the split-off energy. The coupling has the reverse of its sign in p orbitals, so papers often give this energy a minus sign.", "Without the coupling, the conduction edge isn't a threefold level that lies clear of the other bands, so it gets no split-off energy.", "The remaining notes are on the crystal's structure and ground state.", "The crystal lies 16 meV per atom above another structure of this formula, one from our own calculations in space group P2_1/c."]}, "run_times": {"this_property": ["r²SCAN+SOC single point with band energies (10 atoms, 4×4×4 k-mesh, with a search for the band edges over many further k-points): 7 s on 16 vCPUs (Intel Xeon)."]}}